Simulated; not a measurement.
{"formula": "PdTe2", "space_group": "P-3m1", "property": "relaxed structure and ground state", "method": {"name": "r²SCAN", "program": "VASP 6.6.1", "in_general": "The crystal is relaxed with density functional theory in VASP, a plane-wave PAW code, using r²SCAN, a meta-GGA functional, with spin. DFT starts from a learned potential's guess (PET-MAD or PET-OMat) where that lies near the starting structure, and from the starting structure too where the guess goes far. A few collinear magnetic orders are tried wherever a moment survives, and the relaxation keeps the starting symmetry unless such an order lowers it. All this is at 0 K, for perfectly ordered crystals, without zero-point energy, spin–orbit coupling, a Hubbard U or long-range dispersion forces. VASP gives the energies, forces and stresses, and our own optimiser moves the atoms and the cell, with the stress corrected for the finite cutoff."}, "values": {"volume_Å3_per_atom": 25.03, "density_g_per_cm3": 8.0, "formation_energy_eV_per_atom": -0.34, "cohesive_energy_eV_per_atom": 3.22, "band_gap_eV": 0.0, "magnetic_order": "none"}, "structure": {"cell": {"a": 4.068, "c": 5.239}, "sites": [["Pd", "1a", 0, 0, 0], ["Te", "2d", "1/3", "2/3", 0.2612]], "relaxed_in": "r²SCAN", "starting_structure": "a measured one from the Crystallography Open Database", "before_relaxation": {"space_group": "P-3m1", "cell": {"a": 4.024, "c": 5.113}, "sites": [["Pd", "1a", 0, 0, 0], ["Te", "2d", "1/3", "2/3", 0.2663]]}}, "measured": ["Measured at 113 K: a = 4.024 Å and c = 5.113 Å (Pell et al., Acta Crystallographica C, 1996; COD 2004955). The relaxed volume is 4.7% larger. In the measured cell, the relaxed fractional coordinates put every atom within 0.03 Å of its measured place."], "notes_on_the_results": {"notes": ["Relaxed PdTe₂: space group P-3m1, 3 atoms in the primitive cell, 25.03 Å³ per atom, 8.00 g/cm³", "Neighbours: Pd has 6 Te at 2.72 Å [PdTe₆ octahedron, angles 83 to 97°]. Te has 3 Pd at 2.72 Å.", "The strongest bonds, judged by their lengths, form layers, and the shortest contact between those is Te–Te at 3.43 Å.", "Formation energy: −0.340 eV per atom, from fcc Pd (space group Fm-3m, ferromagnetic in r²SCAN, unlike the real metal; the moments lower it by about 10 meV per atom) and trigonal Te (space group P3_121).", "Magnetism: no moments. No lower state came from starting with parallel spins.", "Band gap (r²SCAN): none, so it is a metal. The density of states at the Fermi level, averaged over about 0.1 eV, is 0.47 per eV per atom."]}, "run_times": {"this_calculation": ["VASP, r²SCAN single point, 3 runs (3 atoms, light settings): from 46 s (384 k-points) to 91 s (72 k-points, spin-polarised) on 4 vCPUs (AMD EPYC), summing to 3.7 min.", "The learned potential PET-OMat, finite-difference Hessian to precondition DFT's relaxation, 2 runs (3 atoms): 10 s each on 4 vCPUs (AMD EPYC).", "VASP, r²SCAN relaxation (3 atoms, 288 k-points, 5 steps): 3.9 min on 4 vCPUs (AMD EPYC).", "VASP, r²SCAN relaxation (3 atoms, 1,690 k-points, 3 steps): 91 s on 16 vCPUs (AMD EPYC).", "VASP, r²SCAN single point with band energies (3 atoms, 800 k-points, bands at 208 k-points): 2.8 min on 4 vCPUs (AMD EPYC).", "Together these used 67 vCPU-minutes."]}}